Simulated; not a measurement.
{"formula": "Hg2(AsO4)F", "space_group": "C2/c", "property": "point defect", "of": {"defect": "S on F's site"}, "method": {"name": "HSE06 supercell at one k-point, with the atoms held where r²SCAN left them after a search in PBEsol, and corrected for its size", "program": "VASP 6.6.1, with our DFT code for the band gap and the permittivities, and pydefect 0.10.1 for the correction"}, "notes": ["Charges from +3 to −1 were calculated, in a supercell of 96 atoms whose images lie 11.8 Å apart. There, at one mean-value k-point, away from Γ, VASP relaxed 19 defect structures with PBEsol, and then, with r²SCAN, the best at each charge that the defect held. A relaxation stops, often at its first step in the second functional, once it is predicted to gain under 4 meV more in the first or 8 meV in the second, and that gain is counted. One that runs out of steps may have up to 50 meV left. The size correction (after Kumagai and Oba) uses a static permittivity of 10.7 to 15.9 by axis.", "Only the nearest neighbours are listed, so longer bonds may be left out.", "The remaining notes are on the crystal's structure and ground state.", "The gap in r²SCAN is typically 20 to 30% too narrow, by our tests."], "caution": "Some of these results are doubtful; see the notes after them.", "values": {"host_band_gap_eV": 2.21, "stable_charges": [2, 1, -1], "transition_levels": [{"charges": "+2/+1", "above_valence_band_eV": 0.3, "below_conduction_band_eV": 1.91}, {"charges": "+1/-1", "above_valence_band_eV": 1.31, "below_conduction_band_eV": 0.9}]}, "structure": {"cell": {"a": 14.915, "b": 6.748, "c": 11.815, "beta": 124.04}, "sites": [["Hg", "8f", 0.0527, 0.2473, 0.4868], ["Hg", "8f", 0.1518, 0.3871, 0.8414], ["As", "8f", 0.1777, 0.1076, 0.3053], ["O", "8f", 0.0852, 0.0593, 0.1381], ["O", "8f", 0.1358, 0.2995, 0.3575], ["O", "8f", 0.1878, 0.0847, 0.904], ["O", "8f", 0.2034, 0.3414, 0.6752], ["F", "8f", 0.0124, 0.4147, 0.8913]], "relaxed_in": "r²SCAN", "starting_structure": "a guess, made by putting other elements into another crystal's structure, and relaxing or resizing it with learned potentials"}, "ground_state": {"method": "r²SCAN", "program": "our DFT code", "energy_above_hull_meV_per_atom": 0, "magnetic_order": "none"}, "notes_on_the_results": {"notes": ["VASP then ran HSE06 on four of the defect's structures and on the perfect cell, with the atoms held. Those are the states that were stable in r²SCAN or might become so, and the hybrid hasn't tested any other charge. The valence-band top is the perfect cell's highest level, moved by r²SCAN's step from its k-point to the true top, and the gap of 2.2 eV is HSE06's by our DFT code. These values leave out spin–orbit coupling, which narrows the ground state's gap by 0.05 eV.", "As the Fermi level rises through the gap, the defect's charge goes from +2 to +1, then −1. (+2/+1) lies 0.30 eV above the valence-band top and 1.91 eV below the conduction-band bottom. (+1/−1) lies 1.31 eV above the valence-band top and 0.90 eV below the conduction-band bottom. It takes more than one electron at once (negative U), and there the charge 0 lies 0.28 eV higher.", "Counting from the valence-band top, the study from r²SCAN's energies, in the same gap, has (+2/+1) at 0.51 eV; (+1/−1) at 1.20 eV.", "At a charge of −1, it has 4 Hg at 2.45 to 2.68 Å, where F had 4 Hg at 2.42 to 2.47 Å and 2 O at 2.84 to 2.90 Å (of which 2 O are now 3.15 to 3.29 Å away), and lies 0.4 Å off the site. At a charge of +1, it has 1 F at 1.66 Å, 1 Hg at 2.59 Å and 1 O at 3.03 Å, where F had 4 Hg at 2.42 to 2.47 Å and 2 O at 2.84 to 2.90 Å (of which 3 Hg are now 2.68 to 3.49 Å away and 1 O is now 3.38 Å away), and lies 0.9 Å off the site, and one F atom has moved 1.6 Å off its site. At a charge of +2, with one unpaired electron and 42% of the atoms' spin on one S, it has 1 F at 1.65 Å, 1 Hg at 2.61 Å and 1 O at 2.94 Å, where F had 4 Hg at 2.42 to 2.47 Å and 2 O at 2.84 to 2.90 Å (of which 3 Hg are now 2.79 to 3.16 Å away and 1 O is now 3.28 Å away), and lies 0.5 Å off the site, and one F atom has moved 1.5 Å off its site.", "At a charge of +2, HSE06 leaves a force of 0.9 eV/Å, net of any in the perfect cell, on an atom, so that state might gain up to some tenths of an eV by relaxing.", "That near the valence-band top, and at so high a charge, (+2/+1) may not lie in the gap at all, given the error of the correction for the cell's size."], "on_the_method": {"known_error": "Only two deep acceptors' levels were checked, which were 0.06 and 0.13 eV deeper than measured."}}, "run_times": {"this_property": ["Our DFT code, r²SCAN single point (32 atoms, 24 k-points): 27 s on 4 vCPUs (Intel Xeon).", "Our DFT code, r²SCAN single point (32 atoms, 72 k-points): 18 s on 16 vCPUs (Intel Xeon).", "Our DFT code, HSE06 single point with band energies (32 atoms, 45 k-points, bands at 1 k-point): 8.7 min on 32 vCPUs (Intel Xeon).", "Our DFT code, r²SCAN single point with band energies (32 atoms, 45 k-points, bands at 4 k-points): 13 s on 16 vCPUs (AMD EPYC).", "Our DFT code, r²SCAN DFPT Γ-point phonons, permittivity and Born charges with their ground state (32 atoms, 60 k-points, further k-points of its own for the field's response): 14 min on 16 vCPUs (Intel Xeon).", "pydefect, finite-size charge corrections, 24 runs: 2 to 3 s each on 4 vCPUs, summing to 52 s.", "Its runs, timed or not, include those on the perfect crystal, and the semilocal search for the defect's structures."]}}